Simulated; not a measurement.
{"formula": "Cs2TlGdF6", "space_group": "Fm-3m", "property": "relaxed structure and formation energy", "method": {"name": "r²SCAN", "program": "our DFT code", "known_error": "On oxides and halides in our tests, it missed measured formation enthalpies by 0.07 eV per atom and volumes by 1% on average. Its competing phases and elements may have used any of our builds. Put on one zero, their energies agreed within 0.13 meV per atom in nine of ten, but about one magnetic run in fifty ended in another state."}, "notes": ["A learned potential took the relaxation's first steps, and DFT finished it. No distortion of lower symmetry was looked for, except any that an order of spins or orbitals brings, so the crystal may be unstable against one.", "The values with spin–orbit coupling rest on a further run, with no atom moved and the spins started along c. All the others leave it out. In our tests on six compounds, our DFT code and VASP differed by 0.01 eV per atom on average in the coupling's effect on the formation energy.", "The hull is built from a list of measured and predicted phases of these elements, in the same method. Most of those were relaxed by a learned potential and then loosely by DFT, which in a few left the potential's cell as it was.", "Without spin–orbit coupling, which lowers free atoms of Tl, Pb, Bi and Po, the cohesive energy is too high.", "Our list of phases has no other structure of this formula, so none was compared.", "Without spin–orbit coupling, the gap in r²SCAN of a halide of Tl or Pb is typically about 10% too narrow.", "With spin–orbit coupling a gap in r²SCAN is usually too narrow, so it needn't be nearer the real one than the gap without.", "r²SCAN can choose the wrong magnetic order, or give one to a crystal that really has none."], "caution": "Some of these results are doubtful; see the notes after them.", "values": {"formation_energy_eV_per_atom": -3.289, "energy_above_hull_meV_per_atom": 36, "cohesive_energy_eV_per_atom": 4.56, "band_gap_eV": 4.89, "gap_is_direct": false, "least_direct_gap_eV": 5.03, "density_g_per_cm3": 5.36, "volume_Å3_per_atom": 22.99, "magnetic_order": "ferromagnetic", "kind_of_order_is_decided_in_this_method": false, "net_moment_μB_per_formula_unit": 7.0, "formation_energy_with_spin_orbit_eV_per_atom": -3.269, "band_gap_with_spin_orbit_eV": 4.78, "dimensions_of_bonding": 3, "is_polar": false, "nearest_neighbours_Å": {"Gd–F": 2.21, "Tl–F": 2.65, "Cs–F": 3.45}, "neighbours": {"Cs": "12 F at 3.45 Å [CsF₁₂ cuboctahedron]", "Tl": "6 F at 2.65 Å [TlF₆ octahedron]", "Gd": "6 F at 2.21 Å [GdF₆ octahedron]", "F": "1 Gd at 2.21 Å, 1 Tl at 2.65 Å and 4 Cs at 3.45 Å"}, "lowest_mixture_of_other_formulas": [{"formula": "Cs2GdF5", "space_group": "Pnma", "share_of_atoms": 0.8, "formation_energy_eV_per_atom": -3.685, "structure_is_by_analogy": true}, {"formula": "TlF", "space_group": "Pbcm", "share_of_atoms": 0.2, "formation_energy_eV_per_atom": -1.882, "structure_is_from": "the Materials Project"}], "energy_above_that_mixture_meV_per_atom": 36}, "structure": {"cell": {"a": 9.724}, "sites": [["Cs", "8c", 0.25, 0.25, 0.25], ["Tl", "4a", 0, 0, 0], ["Gd", "4b", 0.5, 0.5, 0.5], ["F", "24e", 0.273, 0, 0]], "relaxed_in": "r²SCAN", "before_relaxation": {"source": "a guess, made by putting other elements into another crystal's structure, and relaxing or resizing it with learned potentials", "space_group": "Fm-3m", "cell": {"a": 9.701}, "sites": [["Cs", "8c", 0.25, 0.25, 0.25], ["Tl", "4a", 0, 0, 0], ["Gd", "4b", 0.5, 0.5, 0.5], ["F", "24e", 0.2725, 0, 0]]}}, "notes_on_the_results": {"notes": ["The lowest orders that were compared lie within 1 meV per magnetic atom of each other, so in this method the crystal would order only below about 10 K, if at all, unless other pairs of spins couple more strongly.", "Through its 6 F, Tl shares corners with 6 Gd. Through its 6 F, Gd shares corners with 6 Tl. That count leaves out Cs.", "The formation energy is relative to bcc Cs, hcp Tl, ferromagnetic hcp Gd and F₂ molecules.", "The relaxed crystal is itself among the listed phases, one built by analogy with a form of Cs₂TlYF₆.", "The magnetic order is undecided, since the lowest states are too close to rank with confidence.", "The gap depends on the order: in r²SCAN and on the same k-points, another state, with opposed spins and no net moment, has a gap that is 0.07 eV wider.", "The band gap runs from the top of the valence bands at L in the majority spin to the bottom of the conduction bands at a point near k = (0.5, 0.5, 0.06) in the other. At their nearest, the two edges' k-points lie 0.29 Å⁻¹ apart. The least direct gap within one spin lies at L. Here k is in the reciprocal axes of the conventional cell."]}, "run_times": {"relaxation_and_ground_state": ["The learned potential PET-OMat, first guess at the structure, which DFT may not use (10 atoms): 7 s on 4 vCPUs (AMD EPYC).", "Our DFT code, r²SCAN single point, 6 runs (spin-polarised): from 9 s (10 atoms, 3×3×3 k-mesh, light settings) to 22 s (20 atoms, 16 k-points, light settings) on 4 vCPUs (Intel Xeon), summing to 93 s.", "Our DFT code, r²SCAN single point (20 atoms, 108 k-points, spin-polarised): 23 s on 16 vCPUs (Intel Xeon).", "Our DFT code, r²SCAN relaxation (10 atoms, 4×4×4 k-mesh, spin-polarised, 5 steps): 26 s on 4 vCPUs (Intel Xeon).", "Our DFT code, r²SCAN single point with band energies, 3 runs (10 atoms, spin-polarised): from 15 s (3×3×3 k-mesh, bands at 12 k-points) to 28 s (6×6×6 k-mesh, bands at 22 k-points) on 4 vCPUs (Intel Xeon), summing to 64 s.", "Our DFT code, r²SCAN+SOC single point with band energies (10 atoms, 3×3×3 k-mesh, bands at 12 k-points): 36 s on 4 vCPUs (Intel Xeon).", "Our DFT code, r²SCAN+SOC single point with band energies (10 atoms, 3×3×3 k-mesh, with a search for the band edges over many further k-points): 11 s on 16 vCPUs (Intel Xeon).", "Together these used 24 vCPU-minutes."]}}